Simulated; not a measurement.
{"formula": "Hf4CoNi3", "space_group": "Pmm2", "property": "relaxed structure and formation energy", "method": {"name": "r²SCAN", "program": "our DFT code", "known_error": "On magnetic metals in our tests, it missed measured formation enthalpies by 0.08 eV per atom and volumes by 2% on average. Its competing phases and elements may have used any of our builds. Put on one zero, their energies agreed within 0.13 meV per atom in nine of ten, but about one magnetic run in fifty ended in another state."}, "notes": ["A learned potential took the relaxation's first steps, and DFT finished it. No distortion of lower symmetry was looked for, except any that an order of spins or orbitals brings, so the crystal may be unstable against one.", "The values with spin–orbit coupling rest on a further run, with no atom moved and the spins started along c. All the others leave it out. In our tests on six compounds, our DFT code and VASP differed by 0.01 eV per atom on average in the coupling's effect on the formation energy.", "The hull is built from a list of measured and predicted phases of these elements, in the same method. Most of those were relaxed by a learned potential and then loosely by DFT, which in a few left the potential's cell as it was.", "In our tests the cohesive energies of 22 transition metals missed by 0.4 eV per atom on average, and a compound carries its elements' errors in proportion.", "The states at the Fermi level are averaged over about 0.1 eV.", "A label such as Hf1 counts that element's sites, in the structure's order.", "The formation energy is relative to hcp Hf, ferromagnetic fcc Co (lower in r²SCAN than its usual form) and ferromagnetic fcc Ni.", "Our list of phases has no other structure of this formula, so none was compared.", "r²SCAN puts the magnetic metals Cr, Fe and Co too low in energy beside many of their compounds, so one that has been made can seem unstable, most of all where that element is among its competing phases. In our tests, the formation energies of CoSb, Co₂P, Zr₂Co, HfCo₂, FeGe, FeSi and Cr₃Si lay about 0.1 to 0.2 eV per atom above measured ones, but those of Pt's alloys with Cr or Fe (CrPt₃, FePt, FePt₃ and Fe₃Pt) lay about as far below.", "r²SCAN can give a metal moments that are too large, or that the real one lacks, and can choose the wrong order."], "values": {"formation_energy_eV_per_atom": -0.448, "energy_above_hull_meV_per_atom": 30, "cohesive_energy_eV_per_atom": 5.96, "band_gap_eV": 0.0, "states_at_fermi_level_per_eV_per_atom": 0.67, "unenhanced_sommerfeld_coefficient_mJ_per_K2_per_mol_of_atoms": 1.58, "density_g_per_cm3": 12.39, "volume_Å3_per_atom": 15.9, "magnetic_order": "antiferromagnetic", "kind_of_order_is_decided_in_this_method": true, "net_moment_μB_per_formula_unit": 0.0, "formation_energy_with_spin_orbit_eV_per_atom": -0.458, "band_gap_with_spin_orbit_eV": 0.0, "states_at_fermi_level_with_spin_orbit_per_eV_per_atom": 0.67, "dimensions_of_bonding": 3, "is_polar": true, "nearest_neighbours_Å": {"Ni–Ni": 2.6, "Hf–Co": 2.64, "Hf–Ni": 2.64}, "neighbours": {"Hf1": "1 Co at 2.64 Å, 6 Ni (4 at 2.66 and 2 at 2.73 Å) and 8 Hf (2 at 3.19, 4 at 3.34 and 2 at 3.44 Å)", "Hf2": "7 Ni (4 at 2.65, 1 at 2.67 and 2 at 2.69 Å) and 8 Hf (2 at 3.19, 4 at 3.38 and 2 at 3.44 Å)", "Hf3": "5 Ni (4 at 2.64 and 1 at 2.73 Å), 2 Co at 2.70 Å and 8 Hf (2 at 3.19, 4 at 3.38 and 2 at 3.39 Å)", "Hf4": "4 Co at 2.64 Å, 3 Ni at 2.72 Å and 8 Hf (2 at 3.19, 4 at 3.34 and 2 at 3.39 Å)", "Co": "7 Hf (5 at 2.64 and 2 at 2.70 Å) and 2 Ni at 2.65 Å", "Ni1": "7 Hf (4 at 2.64, 1 at 2.67 and 2 at 2.72 Å) and 2 Co at 2.65 Å", "Ni2 and Ni3": "2 Ni at 2.60 Å and 7 Hf at 2.65 to 2.73 Å"}, "shortest_distances_of_other_pairs_Å": {"Co–Co": 3.19}, "lowest_mixture_of_other_formulas": [{"formula": "HfNi", "space_group": "Cmcm", "share_of_atoms": 0.75, "formation_energy_eV_per_atom": -0.5, "structure_is_from": "the Materials Project"}, {"formula": "HfCo", "space_group": "Pm-3m", "share_of_atoms": 0.25, "formation_energy_eV_per_atom": -0.412, "structure_is_from": "the Materials Project"}], "energy_above_that_mixture_meV_per_atom": 30}, "structure": {"cell": {"a": 3.191, "b": 4.086, "c": 9.757}, "sites": [["Hf", "1a", 0, 0, 0], ["Hf", "1b", 0, 0.5, 0.2838], ["Hf", "1c", 0.5, 0, 0.5066], ["Hf", "1d", 0.5, 0.5, 0.7836], ["Co", "1a", 0, 0, 0.7299], ["Ni", "1b", 0, 0.5, 0.5574], ["Ni", "1c", 0.5, 0, 0.2267], ["Ni", "1d", 0.5, 0.5, 0.0624]], "relaxed_in": "r²SCAN", "before_relaxation": {"source": "a calculated one from the Alexandria database", "space_group": "Pmm2", "cell": {"a": 3.259, "b": 4.082, "c": 9.731}, "sites": [["Hf", "1a", 0, 0, 0], ["Hf", "1b", 0, 0.5, 0.286], ["Hf", "1c", 0.5, 0, 0.5077], ["Hf", "1d", 0.5, 0.5, 0.7844], ["Co", "1a", 0, 0, 0.731], ["Ni", "1b", 0, 0.5, 0.5597], ["Ni", "1c", 0.5, 0, 0.2285], ["Ni", "1d", 0.5, 0.5, 0.0625]]}}, "notes_on_the_results": {"notes": ["The relaxed crystal is itself among the listed phases, one from Alexandria."]}, "run_times": {"relaxation_and_ground_state": ["The learned potential PET-OMat, first guess at the structure, which DFT may not use (8 atoms): 9 s on 4 vCPUs (AMD EPYC).", "Our DFT code, r²SCAN single point, 9 runs (8 atoms): from 17 s (252 k-points, light settings) to 43 s (252 k-points, spin-polarised, light settings) on 4 vCPUs (AMD EPYC), summing to 4.1 min.", "Our DFT code, r²SCAN single point, 7 runs (spin-polarised): from 29 s (16 atoms, 144 k-points, light settings) to 1.8 min (32 atoms, 72 k-points, light settings) on 16 vCPUs (AMD EPYC), summing to 5.8 min.", "Our DFT code, r²SCAN relaxation, 4 runs (spin-polarised): from 30 s (8 atoms, 294 k-points, 6 steps) to 1.8 min (16 atoms, 360 k-points, 5 steps) on 16 vCPUs, summing to 3.7 min.", "Our DFT code, r²SCAN single point, 6 runs (spin-polarised, light settings): from 91 s (16 atoms, 135 k-points) to 16 min (32 atoms, 84 k-points) on 16 vCPUs (AMD EPYC), summing to 31 min.", "Our DFT code, r²SCAN single point with band energies (16 atoms, 360 k-points, bands at 177 k-points, spin-polarised): 2.3 min on 16 vCPUs (AMD EPYC).", "Our DFT code, r²SCAN single point with density of states (16 atoms, 80 k-points, 640-point k-mesh for the density of states, spin-polarised): 53 s on 16 vCPUs (AMD EPYC).", "Our DFT code, r²SCAN+SOC single point with density of states (16 atoms, 80 k-points, 640-point k-mesh for the density of states): 2.8 min on 16 vCPUs (AMD EPYC).", "Together these used 13 vCPU-hours."]}}